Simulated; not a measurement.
{"defect": "Ga in place of As (an antisite)", "place": "9.1 Å into the In₀.₅Ga₀.₅As from interface 2, the lower (110) face of In₀.₅Ga₀.₅As under Al₂O₃", "stack": "Al₂O₃ on In₀.₅Ga₀.₅As(110)", "series": ["Ga on the As site of In₀.₅Ga₀.₅As in a stack of Al₂O₃ on In₀.₅Ga₀.₅As(110), by its depth at interface 1, the upper (110) face of In₀.₅Ga₀.₅As under Al₂O₃"], "model": "The clean cell has 262 atoms and is 11.8 × 12.5 Å in the plane. It repeats 18 Å of In₀.₅Ga₀.₅As and 12 Å of amorphous Al₂O₃, with no vacuum. The cell is a periodic stack of 18 Å of In₀.₅Ga₀.₅As(110), at its own r²SCAN lattice in the plane, and 12 Å of amorphous Al₂O₃, of about 3.2 g/cm³. The alloy is ordered, with In and Ga in alternate (110) planes, and Ga in the outer ones. The channel's two faces have 8 Ga–O, 4 As–Al, 2 Ga–H and 2 As–H bonds. The film has just enough oxygen to close every shell. The learned potentials NEP89 and PET-MAD melted the film and cooled it over about 110 ps, with restraints that kept the faces' chosen bonds, the layers and a small dipole, and kept it from crystallising. It was chosen from several such quenches for a clean gap and a weak field in the channel, in r²SCAN. r²SCAN made and undid 12 defects in it, to let it settle, and relaxed its atoms and its period. A real interface has many local structures, and this is only one model. Its faces' As was allowed to bond to the film's metal but not to O, which sets a large dipole. Six As and two Ga atoms there are threefold. In HSE06 the film's bands, and probably its defects' levels with them, lie 1.5 eV lower against the channel than on a cation-terminated (001) face, and the barrier for electrons is 1.2 eV in place of 2.8. Measured barriers are nearer the latter.", "method": "Plane-wave PAW DFT in our DFT code, with waves that fade out about a cutoff of 510 eV and end at 561, the one k-point (¼, ¼, ¼) and 0.01 eV of Gaussian smearing. The meta-GGA r²SCAN and the screened hybrid HSE06 each relaxed all the atoms, at a fixed lattice. The learned potential PET-MAD, which knows no charge, relaxed 46 starts near this site and proposed 10 forms. Rough neutral single points, and then the relaxed states' orbitals, suggested which charges could be stable with the Fermi level between about -0.3 and 1.1 eV on HSE06's scale below. No charge past ±4 was tried, nor past ±2 in a cell that differs from the clean one only by an O atom or an added H. r²SCAN relaxed the likeliest forms, and some that were built by rule, with the charge +4, +3, +2, +1, 0, −1 or −2. In each charge that it held, it also relaxed any new form among the lowest two that another learned potential found from those forms and 32 or more distortions. That search had two rounds, whose starts and forms are counted together, repeats included. The second had more and other distortions, and handed up to twice as many forms to r²SCAN. HSE06 relaxed the lowest of them and further starts, with the charge +2, +1, 0, −1 or −2. Each charge's lowest state was then solved again, in every functional, with a free spin and a search for lower electronic states. A charge counts only if it stays at the defect. Its periodic images are removed by this study's own solution of Komsa and Pasquarello's model, with a Gaussian charge and a fitted dipole between layers of calculated permittivity, lined up at the far atoms. As a check, HSE06 relaxed each state again in a cell of twice the area, without that search. A layer's band edges are calculated apart, in the same functional on a k-mesh, and lined up by the potential at its inner atoms. They are the bulk material's, and lack a thin layer's confinement, though a monolayer's are those of the lone sheet. A crystal's have r²SCAN's shift from spin–orbit coupling, which nothing else has, and a glass's lie in the tails of its bands. No energy has vibrations or temperature.", "known_errors": "Against 10 measured levels of dangling bonds at Si and SiC under SiO₂, HSE06 was 0.58 eV off on average (28% of the gap). That failed our check, as it did no better between like cases than predicting no change. On Si its +1/0 levels were on average 0.31 eV too low (28%), and its 0/−1 levels 0.13 eV too high (12%). On SiC those of a C adatom over a second-layer C, which may not be the measured centre, were 2.01 eV too high (62%). Against 46 measured levels of main-group defects in bulk crystals, placed in the middle of such stacks' channels, HSE06 gave a value for 43, and was 0.13 eV off on average (7% of the gap). That missed our marks, but beat predicting no change between like cases. Against 24 measured levels of transition metals placed likewise, HSE06 was 0.18 eV off on average (13% of the gap). That passed our check. Against 9 measured levels in insulators, which are less surely assigned, HSE06 gave a value for 7, and was 0.54 eV off on average (8% of the insulator's calculated gap), mostly too low. That missed our marks, but beat predicting no change between like cases. Against 36 measured valence offsets at insulators, HSE06 was 0.73 eV off on average (36% of their size), mostly too low. That missed our marks, but beat predicting no change between like cases. HSE06's isotropic hyperfine couplings were a median of 22% from 9 measured ones. That missed our marks, but beat predicting no change between like cases. This stack's HSE06 barrier for holes from In₀.₅Ga₀.₅As into amorphous Al₂O₃, as a mean over its interfaces, is 1.04 eV (39%) over one laboratory's measurement. This stack's HSE06 barrier for electrons from the valence edge of In₀.₅Ga₀.₅As into amorphous Al₂O₃, as a mean over its interfaces, is 1.63 eV (48%) under the median of 2 laboratories' measurements. A 4×4 k-mesh moved r²SCAN's formation energies of seven defects by up to 0.03 eV (about 1%) in a stack on Si that is 12 Å wide, and a Si vacancy's by 0.18 eV (about 5%) in one of 11 Å. The search for forms had one round unless the method says two, and it can miss a lower one, above all in a glass. After one round, a harder search put some charge over 0.1 eV lower in r²SCAN in 18 of 70 random defects, by 0.55 eV on average (19% of those formation energies) and up to 1.3. After two, a third round did so in 8 of 50 others, by 0.47 eV on average (23% of those formation energies) and up to 1.0. A state with fewer than two unpaired electrons had our DFT code's light search for lower electronic states, and its standard one lowered none of 180 such states. In 139 defects, VASP's r²SCAN levels on the same structures differed by 0.02 eV on average (0.8% of the first layer's HSE06 gap).", "notes": ["At a level outside the gap of In₀.₅Ga₀.₅As, one of the two charges would in time give its carrier to those bands. It stays at the defect here, since this thin cell's gap is wider or its own atoms hold it."], "conventions": "Edges, levels and orbitals count from each functional's own valence edge of In₀.₅Ga₀.₅As, where that layer comes nearest to the defect. A formation energy has the Fermi level there, and exchanges atoms with α-Ga and grey As. A solid element has its r²SCAN structure, with rVV10 for As, a dense k-mesh, and no spin unless it's Cr, Mn, Fe, Co or Ni. A hybrid's energy for a metal is a doubtful zero, as the program often warned there of an unstable state, and its search lowered Co and Ni by 0.1 to 0.3 eV an atom. Atoms keep their numbers in the clean stack. The near atoms' places count from the defect's centre, with z across the layers. Each is at its periodic image nearest that, so a bond may cross the cell's edge. An IAO charge is an atom's charge in our DFT code's intrinsic atomic orbitals. A distortion includes any shift of whole layers against each other, which so small a cell can exaggerate.", "the_site_in_the_clean_stack_in_HSE06": {"atoms": [{"atom": "As49", "bonds_angstrom": ["Ga 2.483", "Ga 2.488", "In 2.626", "In 2.628"], "bond_angles_degrees": [106.7, 108.1, 109.3, 109.6, 110.2, 112.8], "iao_charge": -0.17}]}, "band_edges_eV": {"HSE06": {"In₀.₅Ga₀.₅As": {"valence": 0.0, "conduction": 0.52}, "amorphous Al₂O₃": {"valence": -3.37, "conduction": 2.07}}, "HISS": {"In₀.₅Ga₀.₅As": {"valence": 0.0, "conduction": 0.84}, "amorphous Al₂O₃": {"valence": -3.93, "conduction": 2.58}}, "TASK": {"In₀.₅Ga₀.₅As": {"valence": 0.0, "conduction": 0.83}, "amorphous Al₂O₃": {"valence": -2.97, "conduction": 3.15}}, "r²SCAN": {"In₀.₅Ga₀.₅As": {"valence": 0.0, "conduction": 0.19}, "amorphous Al₂O₃": {"valence": -2.73, "conduction": 1.64}}, "G₀W₀ from HSE06, in the bulk crystal, on HSE06's scale, with no like correction to the defect's levels": {"known_error": "G₀W₀'s edges aren't shown to be better than the hybrids'. It has no vertex terms or vibrations, its gap of Si is 1.41 eV, or 26% over the 1.12 measured at room temperature, and a start from r²SCAN made seven crystals' gaps 6 to 15% narrower.", "In₀.₅Ga₀.₅As": {"valence": -0.53, "conduction": 0.14}}}, "lowest held charges as the Fermi level rises through the gap of In₀.₅Ga₀.₅As": {"HSE06": ["0", "−1"], "HISS": ["+1", "0", "−1", "−2"], "TASK": ["0", "−1", "−2"], "r²SCAN": ["0", "−1"]}, "charge_transition_levels": [{"charges": "+2/+1", "eV": {"HSE06": -0.23, "HISS": -0.18, "TASK": -0.46}, "against In₀.₅Ga₀.₅As": {"under the valence edge": ["HSE06", "HISS", "TASK"]}, "in_HSE06": {"both_charges_can_be_the_lowest": true, "mass_weighted_distortion_angstrom_root_u": 4.5, "note": "The two charges differ in their bonds, so the distortion and any relaxation energy include that rebonding, which may have a barrier.", "from the edges of In₀.₅Ga₀.₅As, eV": {"over_valence": -0.23, "under_conduction": 0.75}, "from the edges of amorphous Al₂O₃, eV": {"over_valence": 3.14, "under_conduction": 2.29}, "at the fixed atoms of charge +2": {"vertical_level_eV": 0.08, "relaxation_energy_eV": 0.3}, "eV in a cell of twice the area": -0.25}}, {"charges": "+1/0", "eV": {"HSE06": -0.08, "HISS": 0.04, "TASK": -0.28, "r²SCAN": -0.19}, "against In₀.₅Ga₀.₅As": {"under the valence edge": ["HSE06", "TASK", "r²SCAN"], "in the gap": ["HISS"]}, "in_HSE06": {"both_charges_can_be_the_lowest": true, "mass_weighted_distortion_angstrom_root_u": 11.9, "that without the shift of the whole In₀.₅Ga₀.₅As against the rest": 10.6, "note": "The two charges differ in their bonds, so the distortion and any relaxation energy include that rebonding, which may have a barrier.", "note_on_the_distortion": "Its largest move is H110's, about 11 Å from the defect, and may be a rearrangement of the stack's own. The atoms within 5 Å of the defect give 7.2 Å√u.", "from the edges of In₀.₅Ga₀.₅As, eV": {"over_valence": -0.08, "under_conduction": 0.6}, "from the edges of amorphous Al₂O₃, eV": {"over_valence": 3.29, "under_conduction": 2.15}, "at the fixed atoms of charge +1": {"vertical_level_eV": 0.26, "relaxation_energy_eV": 0.34}, "eV in a cell of twice the area": -0.18}}, {"charges": "0/−1", "eV": {"HSE06": 0.44, "HISS": 0.5, "TASK": 0.34, "r²SCAN": 0.18}, "against In₀.₅Ga₀.₅As": {"in the gap": ["HSE06", "HISS", "TASK", "r²SCAN"]}, "in_HSE06": {"both_charges_can_be_the_lowest": true, "mass_weighted_distortion_angstrom_root_u": 10.0, "that without the shift of the whole In₀.₅Ga₀.₅As against the rest": 8.2, "note": "The two charges differ in their bonds, so the distortion and any relaxation energy include that rebonding, which may have a barrier.", "note_on_the_distortion": "Its largest move is H110's, about 11 Å from the defect, and may be a rearrangement of the stack's own. The atoms within 5 Å of the defect give 4.4 Å√u.", "from the edges of In₀.₅Ga₀.₅As, eV": {"over_valence": 0.44, "under_conduction": 0.08}, "from the edges of amorphous Al₂O₃, eV": {"over_valence": 3.81, "under_conduction": 1.63}, "at the fixed atoms of charge −1": {"vertical_level_eV": 0.15, "relaxation_energy_eV": 0.29}, "eV in a cell of twice the area": 0.49}}, {"charges": "−1/−2", "eV": {"HSE06": 0.52, "HISS": 0.76, "TASK": 0.6, "r²SCAN": 0.42}, "against In₀.₅Ga₀.₅As": {"over the conduction edge": ["HSE06", "r²SCAN"], "in the gap": ["HISS", "TASK"]}, "in_HSE06": {"both_charges_can_be_the_lowest": true, "mass_weighted_distortion_angstrom_root_u": 9.3, "that without the shift of the whole In₀.₅Ga₀.₅As against the rest": 7.7, "note": "The two charges differ in their bonds, so the distortion and any relaxation energy include that rebonding, which may have a barrier.", "note_on_the_distortion": "Its largest move is H110's, about 11 Å from the defect, and may be a rearrangement of the stack's own. The atoms within 5 Å of the defect give 3.5 Å√u.", "from the edges of In₀.₅Ga₀.₅As, eV": {"over_valence": 0.52, "under_conduction": 0.0}, "from the edges of amorphous Al₂O₃, eV": {"over_valence": 3.89, "under_conduction": 1.54}, "at the fixed atoms of charge −1": {"vertical_level_eV": 0.86, "relaxation_energy_eV": 0.34}, "eV in a cell of twice the area": 0.51}}], "U = E(q+1) + E(q−1) − 2E(q), in eV, by q": {"+1": {"HSE06": 0.15, "HISS": 0.22, "TASK": 0.18}, "0": {"HSE06": 0.52, "HISS": 0.47, "TASK": 0.62, "r²SCAN": 0.37}, "−1": {"HSE06": 0.09, "HISS": 0.26, "TASK": 0.26, "r²SCAN": 0.23}}, "charge_states": [{"charge": "+2", "formation_energy_eV": {"HSE06": 2.62, "HISS": 2.66}, "in_HSE06": {"net_spin_moment_mu_B": 0, "atoms": [{"atom": "Ga263", "bonds_angstrom": {"Ga53": 2.452, "Ga50": 2.484}, "bond_angles_degrees": [134.1], "iao_charge": 0.1}], "new_bonds_angstrom": {"Ga50–Ga263": 2.48, "Ga53–Ga263": 2.45}, "largest_move_of_a_host_atom_angstrom": {"within 5 Å": 0.35, "beyond": 0.18}, "localised_orbitals": [{"eV": 0.07, "spin": "both", "filling": 0.0, "share_on_the_near_atoms": 0.68, "largest_shares": {"Ga263": 0.24, "In66": 0.09, "In37": 0.07, "Ga50": 0.04}}, {"eV": 0.41, "spin": "both", "filling": 0.0, "share_on_the_near_atoms": 0.71, "largest_shares": {"Ga263": 0.27, "In37": 0.12, "In66": 0.1, "As29": 0.06}}], "included_correction_for_periodic_images_eV": 0.18, "near_atoms_angstrom": {"Ga263": [0.11, 0.05, 0.02], "Ga50": [1.05, -2.25, 0.06], "Ga53": [1.1, 2.3, -0.04], "In66": [-2.05, 0.0, 2.35], "In37": [-2.09, 0.03, -2.4], "As39": [2.47, -2.02, -1.99], "As62": [2.46, -2.04, 2.11], "As65": [2.5, 2.13, 2.0], "As38": [2.53, 2.15, -2.05], "As77": [-0.15, 0.03, 4.11], "As29": [-0.2, 0.07, -4.15], "As51": [-0.3, -4.23, -0.01], "As54": [-0.28, 4.28, -0.04], "As71": [-3.43, 2.16, 2.06], "As45": [-3.47, -2.11, -2.07], "In72": [4.07, 0.03, 2.09], "In43": [4.09, 0.05, -2.08]}}, "change of HSE06's formation energy in a cell of twice the area, eV": 0.04}, {"charge": "+1", "formation_energy_eV": {"HSE06": 2.39, "HISS": 2.48, "r²SCAN": 2.39}, "in_HSE06": {"net_spin_moment_mu_B": 1, "atoms": [{"atom": "Ga263", "bonds_angstrom": {"Ga53": 2.438, "Ga50": 2.472, "In37": 2.753}, "bond_angles_degrees": [111.7, 112.3, 125.9], "iao_charge": -0.05}], "new_bonds_angstrom": {"In37–Ga263": 2.75, "Ga50–Ga263": 2.47, "Ga53–Ga263": 2.44}, "largest_move_of_a_host_atom_angstrom": {"within 5 Å": 0.33, "beyond": 0.12}, "hirshfeld_spins": {"Ga263": 0.23, "In37": 0.17, "Ga50": 0.06, "As62": 0.05}, "hyperfine_couplings_MHz": [{"atom": "In37", "isotope": "In-115", "isotropic": 328.8, "principal_values": [242.2, 244.0, 500.2]}, {"atom": "Ga263", "isotope": "Ga-69", "isotropic": -64.0, "principal_values": [-150.2, -135.2, 93.3]}, {"atom": "Ga50", "isotope": "Ga-69", "isotropic": 85.3, "principal_values": [64.4, 66.4, 125.1]}, {"atom": "As62", "isotope": "As-75", "isotropic": 41.7, "principal_values": [22.5, 23.9, 78.8]}], "localised_orbitals": [{"eV": 0.22, "spin": "down", "filling": 0.0, "share_on_the_near_atoms": 0.69, "largest_shares": {"Ga263": 0.21, "In37": 0.14, "Ga50": 0.06, "As44": 0.04}}, {"eV": 0.52, "spin": "up", "filling": 0.0, "share_on_the_near_atoms": 0.66, "largest_shares": {"Ga263": 0.24, "In66": 0.2, "As77": 0.06, "As71": 0.04}}, {"eV": 0.6, "spin": "down", "filling": 0.0, "share_on_the_near_atoms": 0.66, "largest_shares": {"Ga263": 0.24, "In66": 0.19, "As77": 0.06, "As29": 0.05}}], "included_correction_for_periodic_images_eV": 0.04, "near_atoms_angstrom": {"Ga263": [-0.03, 0.06, -0.17], "Ga50": [1.05, -2.15, 0.09], "Ga53": [1.09, 2.22, -0.02], "In37": [-1.98, 0.03, -2.11], "In66": [-2.07, 0.0, 2.34], "As39": [2.46, -2.01, -2.0], "As62": [2.48, -2.05, 2.12], "As65": [2.52, 2.15, 2.01], "As38": [2.52, 2.15, -2.05], "As77": [-0.16, 0.04, 4.1], "As29": [-0.27, 0.07, -4.12], "As51": [-0.28, -4.18, -0.02], "As54": [-0.27, 4.26, -0.05], "As71": [-3.44, 2.17, 2.05], "In72": [4.06, 0.04, 2.08], "As45": [-3.49, -2.08, -2.09], "In43": [4.08, 0.05, -2.09]}}, "change of HSE06's formation energy in a cell of twice the area, eV": 0.02}, {"charge": "0", "formation_energy_eV": {"HSE06": 2.31, "HISS": 2.52, "r²SCAN": 2.2}, "in_HSE06": {"net_spin_moment_mu_B": 0, "atoms": [{"atom": "Ga263", "bonds_angstrom": {"Ga50": 2.408, "Ga53": 2.41, "In37": 2.767, "In66": 2.797}, "bond_angles_degrees": [83.1, 107.9, 109.0, 111.8, 112.1, 125.1], "iao_charge": -0.17}], "new_bonds_angstrom": {"In37–Ga263": 2.77, "Ga50–Ga263": 2.41, "Ga53–Ga263": 2.41, "In66–Ga263": 2.8, "H110–Al204": 1.91}, "largest_move_of_a_host_atom_angstrom": {"within 5 Å": 0.39, "beyond": 1.1}, "localised_orbitals": [{"eV": 0.63, "spin": "both", "filling": 0.0, "share_on_the_near_atoms": 0.67, "largest_shares": {"Ga263": 0.21, "In66": 0.12, "In37": 0.11, "As29": 0.07}}], "included_correction_for_periodic_images_eV": 0.0, "near_atoms_angstrom": {"Ga263": [0.0, 0.0, 0.0], "Ga50": [1.11, -2.14, 0.07], "Ga53": [1.11, 2.14, -0.04], "In37": [-2.08, 0.03, -1.83], "In66": [-2.08, -0.05, 1.87], "As65": [2.52, 2.08, 2.0], "As39": [2.51, -2.1, -2.0], "As38": [2.55, 2.12, -2.05], "As29": [-0.31, 0.04, -3.9], "As62": [2.5, -2.15, 2.12], "As77": [-0.27, -0.03, 3.91], "As54": [-0.27, 4.18, -0.04], "As51": [-0.27, -4.18, 0.02], "In72": [4.03, -0.04, 2.07], "In43": [4.07, 0.0, -2.07], "As45": [-3.52, -2.13, -2.04], "As71": [-3.52, 2.11, 2.07]}}, "change of HSE06's formation energy in a cell of twice the area, eV": -0.08, "higher_forms_without_the_electronic_search": {"r²SCAN": [{"eV_higher": 0.05, "net_spin_moment_mu_B": 0, "new_bonds_angstrom": {"In37–Ga263": 2.72, "Ga50–Ga263": 2.4, "Ga53–Ga263": 2.4, "In66–Ga263": 2.78}}, {"eV_higher": 0.07, "net_spin_moment_mu_B": 2, "new_bonds_angstrom": {"In37–Ga263": 2.69, "Ga50–Ga263": 2.47, "Ga53–Ga263": 2.41, "In66–Ga263": 2.69}}]}}, {"charge": "−1", "formation_energy_eV": {"HSE06": 2.75, "HISS": 3.02, "r²SCAN": 2.38}, "in_HSE06": {"net_spin_moment_mu_B": 1, "atoms": [{"atom": "Ga263", "bonds_angstrom": {"Ga50": 2.402, "Ga53": 2.405, "In37": 2.627, "In66": 2.666}, "bond_angles_degrees": [95.2, 107.8, 110.2, 110.5, 112.3, 118.3], "iao_charge": -0.33}], "new_bonds_angstrom": {"In37–Ga263": 2.63, "Ga50–Ga263": 2.4, "Ga53–Ga263": 2.4, "In66–Ga263": 2.67}, "largest_move_of_a_host_atom_angstrom": {"within 5 Å": 0.2, "beyond": 0.08}, "hirshfeld_spins": {"Ga263": 0.23, "In66": 0.16, "In37": 0.12, "As77": 0.08}, "hyperfine_couplings_MHz": [{"atom": "In66", "isotope": "In-115", "isotropic": 969.7, "principal_values": [890.6, 898.6, 1119.8]}, {"atom": "In37", "isotope": "In-115", "isotropic": 717.6, "principal_values": [661.3, 670.7, 820.8]}, {"atom": "As77", "isotope": "As-75", "isotropic": 129.4, "principal_values": [102.4, 105.6, 180.2]}, {"atom": "As29", "isotope": "As-75", "isotropic": 111.0, "principal_values": [83.8, 87.1, 161.9]}], "localised_orbitals": [{"eV": 0.15, "spin": "up", "filling": 1.0, "share_on_the_near_atoms": 0.67, "largest_shares": {"Ga263": 0.19, "In66": 0.12, "In37": 0.08, "As29": 0.07}}, {"eV": 0.15, "spin": "down", "filling": 1.0, "share_on_the_near_atoms": 0.62, "largest_shares": {"Ga263": 0.14, "Ga50": 0.07, "In37": 0.07, "As62": 0.05}}, {"eV": 0.88, "spin": "down", "filling": 0.0, "share_on_the_near_atoms": 0.71, "largest_shares": {"Ga263": 0.2, "In66": 0.15, "In37": 0.1, "As77": 0.07}}], "included_correction_for_periodic_images_eV": 0.05, "near_atoms_angstrom": {"Ga263": [-0.17, 0.06, -0.03], "Ga50": [1.06, -2.0, 0.06], "Ga53": [1.06, 2.12, -0.03], "In66": [-1.95, 0.03, 1.95], "In37": [-1.96, 0.07, -1.96], "As39": [2.48, -2.04, -2.03], "As65": [2.5, 2.15, 2.01], "As62": [2.49, -2.06, 2.12], "As38": [2.51, 2.15, -2.07], "As77": [-0.25, 0.04, 4.05], "As51": [-0.26, -4.11, -0.01], "As29": [-0.33, 0.08, -4.11], "As54": [-0.27, 4.22, -0.04], "In72": [4.03, 0.04, 2.07], "In43": [4.05, 0.05, -2.09], "As45": [-3.5, -2.04, -2.09], "As71": [-3.49, 2.14, 2.08]}}, "change of HSE06's formation energy in a cell of twice the area, eV": -0.02}, {"charge": "−2", "formation_energy_eV": {"HSE06": 3.27, "HISS": 3.78, "r²SCAN": 2.8}, "in_HSE06": {"net_spin_moment_mu_B": 0, "atoms": [{"atom": "Ga263", "bonds_angstrom": {"Ga50": 2.39, "Ga53": 2.396, "In37": 2.542, "In66": 2.546}, "bond_angles_degrees": [104.7, 107.7, 108.9, 110.1, 110.7, 114.4], "iao_charge": -0.46}], "new_bonds_angstrom": {"In37–Ga263": 2.54, "Ga50–Ga263": 2.39, "Ga53–Ga263": 2.4, "In66–Ga263": 2.55, "H110–Al204": 1.9}, "largest_move_of_a_host_atom_angstrom": {"within 5 Å": 0.18, "beyond": 1.12}, "localised_orbitals": [{"eV": 0.36, "spin": "both", "filling": 1.0, "share_on_the_near_atoms": 0.65, "largest_shares": {"Ga263": 0.16, "Ga50": 0.09, "In37": 0.08, "As62": 0.06}}, {"eV": 0.43, "spin": "both", "filling": 1.0, "share_on_the_near_atoms": 0.71, "largest_shares": {"Ga263": 0.2, "In66": 0.14, "In37": 0.09, "As77": 0.07}}], "included_correction_for_periodic_images_eV": 0.15, "near_atoms_angstrom": {"Ga263": [-0.31, 0.0, -0.03], "Ga50": [0.99, -2.01, 0.02], "Ga53": [0.99, 2.02, -0.04], "In66": [-1.87, -0.03, 1.98], "In37": [-1.86, 0.02, -2.05], "As65": [2.46, 2.08, 2.0], "As39": [2.45, -2.08, -2.05], "As62": [2.42, -2.12, 2.1], "As38": [2.46, 2.1, -2.08], "As77": [-0.28, -0.03, 4.15], "As54": [-0.3, 4.15, -0.05], "As51": [-0.29, -4.16, -0.01], "As29": [-0.35, 0.05, -4.25], "In72": [3.99, -0.04, 2.06], "In43": [4.03, 0.01, -2.09], "As45": [-3.51, -2.05, -2.1], "As71": [-3.52, 2.04, 2.1]}}, "change of HSE06's formation energy in a cell of twice the area, eV": -0.04}], "charges_tried_and_not_held": {"r²SCAN": {"+4": "a hole lay in the stack's own filled states, wholly or in part", "+3": "a hole lay in the stack's own filled states, wholly or in part", "+2": "a hole lay in the stack's own filled states, wholly or in part"}}, "agreement_of_the_functionals": {"formation_energies_of_one_sign": "5 of 5"}, "run_times": ["r²SCAN relaxation in our DFT code (262 atoms): 150 s on 16 vCPUs (AMD EPYC).", "search of the defect's forms with the learned potential PET-MAD, 2 runs (262 atoms): 126 to 194 s each on 16 vCPUs (AMD EPYC).", "r²SCAN single point with a search for lower states in our DFT code (262 atoms): 126 s on 32 vCPUs (AMD EPYC).", "r²SCAN rough single points on the proposed forms in our DFT code, 2 runs (262 atoms): 46 to 145 s each on 16 vCPUs (AMD EPYC).", "r²SCAN relaxation in our DFT code, 29 runs (262 atoms): 14 to 67 s each on one H100.", "relaxations with a learned potential, and not DFT, 8 runs (262 atoms): 5 to 12 s each on one shared H100.", "r²SCAN single point with a search for lower states in our DFT code, 4 runs (262 atoms): 16 to 23 s each on one H100.", "HSE06 relaxation in our DFT code, 2 runs (262 to 524 atoms): 30 to 64 s each on one H200.", "HSE06 single point with a search for lower states in our DFT code (262 atoms): 59 s on one H200.", "HSE06 relaxation in our DFT code, 10 runs (262 to 524 atoms): 25 to 143 s each on one H100.", "HSE06 single point with a search for lower states in our DFT code, 11 runs (262 atoms): 53 to 230 s each on one H100.", "HISS single point with a search for lower states in our DFT code, 6 runs (262 atoms): 75 to 101 s each on one H100.", "TASK single point with a search for lower states in our DFT code, 5 runs (262 atoms): 16 to 28 s each on one H100.", "TASK single point with a search for lower states in our DFT code (262 atoms): 118 s on 32 vCPUs (AMD EPYC)."]}